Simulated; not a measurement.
{"formula": "Sc4BBr5", "space_group": "C2/m", "property": "band gap", "method": {"name": "HSE06, without phonons or spin–orbit coupling", "program": "dft", "known_error": "In our tests HSE06 closed several narrow gaps, of up to 0.3 eV, and an optical one of 0.75 eV. A zero can also be false where the real crystal has a lower symmetry."}, "notes": ["The calculation keeps the crystal's symmetry, so it could miss a gap that needs orbitals or charges to order, or atoms to pair."], "structure": {"cell": {"a": 17.064, "b": 3.681, "c": 7.695, "beta": 102.93}, "sites": [["Sc", "4i", 0.1379, 0, 0.0715], ["Sc", "4i", 0.5002, 0, 0.2029], ["B", "2a", 0, 0, 0], ["Br", "2c", 0, 0, 0.5], ["Br", "4i", 0.3304, 0, 0.1671], ["Br", "4i", 0.335, 0, 0.6653]], "relaxed_in": "r²SCAN", "starting_structure": "a calculated one from the Open Quantum Materials Database"}, "values": {"band_gap_eV": 0.0}, "ground_state": {"method": "r²SCAN", "program": "dft", "energy_above_hull_meV_per_atom": 0, "band_gap_eV": 0.0, "magnetic_order": "none"}, "run_times": {"this_property": ["HSE06 single point with band energies (10 atoms, 80 k-points, bands at 9 k-points): 57 s on 16 vCPUs (Intel Xeon)."]}}